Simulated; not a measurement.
{"formula": "CdInBr2F", "space_group": "P2_1/m", "property": "band gap", "method": {"name": "HSE06, without phonons or spin–orbit coupling, but for the values that name the coupling", "program": "dft", "known_error": "In our tests on 31 oxides and halides of Zn, Cd, Ga, In, Ge, Sn or Sb, HSE06's gap was nearly always narrower than the measured one, by 0.55 eV on average."}, "notes": ["HSE06's band edges were sought on its k-mesh, at points where the ground state's bands lie at or near their edges, and where its own levels pointed to a narrower gap. So a place that symmetry doesn't fix is usually taken from those bands, and is only rough.", "Coordinates of k are in the reciprocal axes of the conventional cell."], "caution": "The crystal's structure or ground state is in some doubt; see the notes after the results.", "structure": {"cell": {"a": 8.205, "b": 3.949, "c": 9.015, "beta": 110.97}, "sites": [["Cd", "2e", 0.1429, 0.25, 0.1938], ["In", "2e", 0.3949, 0.25, 0.6395], ["Br", "2e", 0.7845, 0.25, -0.0081], ["Br", "2e", 0.9172, 0.25, 0.6271], ["F", "2e", 0.4196, 0.25, 0.3789]], "relaxed_in": "r²SCAN+rVV10", "starting_structure": "a calculated one from the Alexandria database"}, "values": {"band_gap_eV": 3.13, "gap_type": "indirect", "valence_top_at": "near k = (0, 0.42, 0)", "conduction_bottom_at": "zone-boundary point k = (0.5, 0, 0)", "least_direct_gap_eV": 3.47, "least_direct_gap_at": "near k = (0.29, 0, 0.22)", "band_gap_with_spin_orbit_eV": 3.13}, "ground_state": {"method": "r²SCAN+rVV10", "program": "dft", "energy_above_hull_meV_per_atom": 42, "band_gap_eV": 2.65, "magnetic_order": "none"}, "notes_on_the_results": {"notes": ["Spin–orbit coupling doesn't change the gap in r²SCAN on this structure, and so is taken not to change HSE06's.", "The remaining notes are on the crystal's structure and ground state.", "The crystal's relaxation moved far from the starting structure."]}, "run_times": {"this_property": ["HSE06 single point with band energies (10 atoms, 48 k-points, bands at 6 k-points): 33 s on 16 vCPUs (Intel Xeon).", "r²SCAN single point, 2 runs (10 atoms): 12 s (36 k-points) and 12 s (144 k-points) on 4 vCPUs.", "r²SCAN single point with band energies (10 atoms, 36 k-points, bands at 85 k-points): 9 s on 16 vCPUs (Intel Xeon).", "r²SCAN single point with band energies, 2 runs (10 atoms, 36 k-points): 14 s (bands at 32 k-points) and 14 s (bands at 10 k-points) on 4 vCPUs (Intel Xeon).", "r²SCAN+SOC single point with band energies (10 atoms, 36 k-points, with a search for the band edges over many further k-points): 9 s on 16 vCPUs (AMD EPYC).", "Together these used 17 vCPU-minutes.", "Of these, the runs added for a study of the band edges with spin–orbit coupling (methods run: r²SCAN, r²SCAN+SOC) used 8.3 vCPU-minutes.", "A calculation may also rest on runs that weren't added for it."]}}